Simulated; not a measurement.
{"title": "First ligand exchange, on hydroxylated wurtzite ZnO(10-10), with 3.0 terminal OH, 3.0 bridging OH and 3.0 H₂O per nm²: HfCl₄ binds at O–H and loses Cl as HCl", "sort": "first ligand exchange", "process": "Steps of this sort occur in a precursor's half-cycle of atomic layer deposition. These molecules and this surface are one of many combinations that were calculated for comparison, and need not be a working process.", "equation": "O–H* + HfCl₄ → O–HfCl₃* + HCl", "notation": "A star marks what is bound to the surface.", "surface": "hydroxylated wurtzite ZnO(10-10), with 3.0 terminal OH, 3.0 bridging OH and 3.0 H₂O per nm²", "molecules": ["HfCl₄, hafnium tetrachloride", "HCl, hydrogen chloride"], "series": [{"series": "on several surfaces: HfCl₄ binds at X–H and loses Cl as HCl", "what_changes": "the surface", "here": "hydroxylated wurtzite ZnO(10-10), with 3.0 terminal OH, 3.0 bridging OH and 3.0 H₂O per nm²"}, {"series": "on hydroxylated wurtzite ZnO(10-10), with 3.0 terminal OH, 3.0 bridging OH and 3.0 H₂O per nm²: MCl₄ binds at O–H and loses Cl as HCl", "what_changes": "the central atom M", "here": "Hf"}, {"series": "on hydroxylated wurtzite ZnO(10-10), with 3.0 terminal OH, 3.0 bridging OH and 3.0 H₂O per nm²: HfL₄ binds at O–H and loses L as HL", "what_changes": "the ligand L", "here": "Cl"}], "method": {"slab": "The slab was cut from the bulk crystal, with 4 bilayers, of which the lowest 2 are held. Water was partly split on it, at places that were sought with the learned potential PET-MAD and ranked in r²SCAN+rVV10. Its back has the same ending, which is held too. The cell has r²SCAN+rVV10's own lattice constants. For this record DFT relaxed all but the 88 held atoms of the slab's 176 (Zn₆₄H₃₂O₈₀), in a periodic cell of 12.90 by 10.39 Å at 90° (1.34 nm²) that is 30 Å high. Any DFT that went into making the slab beforehand, as for its lattice constants, was done in our DFT code, another plane-wave PAW code.", "dft": "Plane-wave PAW DFT in VASP 6.6.1, with a cutoff of 500 eV, the Γ point alone, Gaussian smearing of 0.01 eV and a dipole correction. Each gas is one molecule in a box, at the same cutoff. The PAW datasets are VASP's Cl_h, H_GW, Hf_sv_GW, O_GW_new and Zn_GW, whose projectors are applied in real space on slabs. Structures were converged on r²SCAN+rVV10's own forces, to 0.03 eV/Å unless a doubt says otherwise, by our optimiser, in which a learned potential only chooses the next point, or for some of this step's minima by a preconditioned L-BFGS on DFT's forces alone. Each energy is then a single point from a fresh start, with its total moment held at a whole number. Where a closed shell on a slab had orbitals that polarise easily, or a narrow gap, a start with opposed moments was tried too, and a triplet if that won, if the gap was narrow or, in r²SCAN+rVV10, if one atom had filled and empty levels close together. A molecule with a small gap was tried at other total moments. Other methods began from r²SCAN+rVV10's moments, and on a slab kept an open shell's total. The lowest state is given, and that search can miss a lower one. The values in HSE06-D3(BJ), rev-vdW-DF2 and RPBE are such single points on r²SCAN+rVV10's structures, and not those methods' own minima or saddles. RPBE has no dispersion term, so can put a state that dispersion binds, as it does a large adsorbed molecule, far too high. Short launches in RPBE start each run, seed its spins, and print the charges of r²SCAN+rVV10's orbitals, which they then hold still. Their energies and forces, of which VASP can warn, aren't used.", "search": "Paths were searched with the potential PET-MAD (PET-MAD-S 1.6, learned from r²SCAN without spin), with D3(BJ) added. From 30 choices of reacting atoms it relaxed 160 poses with the bonds half made, tried to climb from 32 of them to saddles, and drove the bonds from 52 other starts, and found 4 paths, repeats included. The choices were of these sorts: at an OH bonded to one Zn, with that group's own hydrogen; at an OH₂ bonded to one Zn, with that group's own hydrogen; at an OH bonded to three Zn, with that group's own hydrogen; at an OH₂ bonded to one Zn, with the proton of a neighbour, an OH bonded to one Zn; at an OH bonded to three Zn, with the proton of a neighbour, an OH bonded to one Zn; at an OH bonded to one Zn, with the proton of a neighbour, an OH bonded to three Zn; at an OH bonded to one Zn, with the proton of a neighbour, an OH₂ bonded to one Zn; at an OH₂ bonded to one Zn, with that group's own hydrogen, from a start that also touches an O atom bonded to three Zn; and 4 more. A second learned potential made 187 further searches for saddles and relaxed 200 poses of the adsorbed gas. 3 of the lowest paths were then tried in DFT. A path, or another reaction altogether, may exist.", "zero_point_terms": "They are harmonic, from the vibrations of 13 atoms at and around the reacting bonds, with all the others held. Each is for r²SCAN+rVV10's own states, and needn't suit a method whose value is between others. DFT's are from central differences of 0.03 Å, which soften the turning of an X–H, so that a free H₂'s or HF's reads up to about 200i cm⁻¹. "}, "known_errors": ["This sort of step missed our check against measurements. Against 4 measured apparent activation energies, of silanes with silica's OH and of water with Al–CH₃, with zero-point terms added, r²SCAN+rVV10 was off by 0.27 eV on average (31% of their mean size), and too low in 2. On the same structures the error was 0.26 eV (30%) in HSE06-D3(BJ), 0.28 eV (33%) in rev-vdW-DF2, 0.48 eV (56%) in RPBE. Of 5 differences over 0.3 eV between those cases, r²SCAN+rVV10 had the right sign in 3, and was off by 0.45 eV (55%) on average. One reference was measured in supercritical CO₂, and one is our slope through two measured rates. No barrier of a metal precursor, or on a nitride, was checked. As a rough test of energies, one molecule's ligand exchanges in r²SCAN+rVV10 released this share of a whole cycle's measured heat, which includes the film's condensation: 72% for Al₂O₃. These checks, and any counts of repeated searches, are from calculations in our DFT code, another code. On our DFT code's structures for 81 cases, VASP's barriers and energies differed from that code's by a mean 0.016 eV in r²SCAN+rVV10 (1.4% of their mean size), by 0.009 eV or less in HSE06-D3(BJ) and RPBE (under 1%), and by 0.031 eV in rev-vdW-DF2 (3%). In the 38 quickest of 64 cases that were repeated whole, r²SCAN+rVV10's values differed by a median 0.013 eV (1%). But three of those searches ended with another path or site, and had values up to fourfold, or 1.5 eV, apart.", "In 97 random steps of this kind, searched with one potential, a second search with twice the tries found a path more than 0.1 eV lower, or one with no barrier, in 16, where barriers averaged 0.9 eV. Three slower ones hadn't ended, and neither search can find a mechanism that wasn't among its routes.", "In our DFT code, a finer k-mesh moved barriers and reaction energies by under 0.01 eV on average (under 1%), and by 0.17 eV at most.", "Energies are electronic ones, extrapolated to no smearing, with no zero-point, thermal or entropy terms and no spin–orbit coupling. They hold for this slab and coverage, and the slab's size wasn't varied for this case."], "doubts": ["Some of these results are doubtful; see the notes after them."], "reacting_bonds": {"where_the_product's_search_began": "at an OH bonded to one Zn, with that group's own hydrogen, from a start that also touches an OH bonded to three Zn", "bonds_to_form": ["H176–Cl179", "Hf177–O168"], "bonds_to_break": ["O168–H176"], "pairs_that_the_search_drew_together": ["Hf177–O143"], "bonds_free_to_break_or_stay": ["Hf177–Cl179"]}, "outcome": "No path for this step was found, so the barrier is unknown. One search ended thus: “The search hadn't ended after 205 DFT calculations.” The surface after the step is the product that the potential put first, relaxed by DFT. The lowest product found is another.", "values": [{"quantity": "barrier", "definition": "No path was found.", "eV": null}, {"quantity": "adsorption energy", "definition": "The energy of the adsorbed complex less that of the reactants apart. It's negative where the gas binds. The value includes a change of the surface's own, in which Zn150–O165 and O161–H170 parted. Places near the reacting sites were searched, and DFT also began from the lowest pose of a separate search over the whole face.", "eV": {"r²SCAN+rVV10": -2.4, "HSE06-D3(BJ)": -2.33, "rev-vdW-DF2": -1.76, "RPBE": 0.11}}, {"quantity": "reaction energy", "definition": "The energy of the products apart less that of the reactants apart. It's negative where the step releases energy.", "eV": {"r²SCAN+rVV10": -1.24, "HSE06-D3(BJ)": -1.31, "rev-vdW-DF2": -0.92, "RPBE": 0.12}}, {"quantity": "reaction energy to the lowest product found", "definition": "The same equation's energy, to the lowest product found, which DFT relaxed from a like state that this or another case had reached on the same face. This case's series take this value. Its route or site, before it relaxed: with a proton also moved between the face's own O atoms, which the equation doesn't show. In it O143 is bonded to Zn136, Zn152, Zn128 and Hf177; O168 is bonded to H172, Zn151 and Hf177; Hf177 is bonded to O168, O143, O162, Cl178, Cl180 and Cl181. It's the lower of the two in r²SCAN+rVV10, but in RPBE the product of the plain reaction energy lies lower.", "eV": {"r²SCAN+rVV10": -1.37, "HSE06-D3(BJ)": -1.33, "rev-vdW-DF2": -0.95, "RPBE": 0.35}, "agreement": "The slab's 3 methods with dispersion agree on the sign, and span 0.42 eV, or 31% of r²SCAN+rVV10's value. RPBE, without dispersion, has the opposite sign to r²SCAN+rVV10."}], "notes": ["HSE06-D3(BJ)'s exact exchange is on VASP's coarser grid (PRECFOCK = Fast). "], "states": {"about": "All of these are r²SCAN+rVV10's, unless a key names another method. An atom's number is its place in the cell, and a bonded neighbour is any atom within about 1.3 times the sum of the covalent radii, which at a saddle can be a mere contact. Energies count from the surface before the step, with any arriving gas far away. Stiff vibrations are the harmonic ones above 1300 cm⁻¹, of the atoms around the reacting bonds alone. A slab's gap and edges are those of the whole thin slab at its k-points, surface states and underside included, so they aren't the material's own. Where a molecule has no bound empty level, its LUMO is a state of its box. The dipole is the whole cell's, and is positive where its positive end is on top. Bader's charges are from VASP's smooth valence density, in basins that critic2 found, and in tests lay up to 0.23 e from those of our DFT code (about 6% of Si's, and 10% of H's). ", "in_order": [{"state": "the surface before the step", "is": "a minimum", "lengths_Å": {"O168–H176": 0.96}, "stiff_vibrations_per_cm": [3126, 3813], "bonded_neighbours_Å": {"O143": "H156 1.00, Zn152 2.01, Zn136 2.03, Zn128 2.05", "O168": "H176 0.96, Zn151 1.93", "H176": "O168 0.96"}, "bader_charges_e": {"O143": -1.32, "O168": -1.29, "H176": 0.61}, "gap_eV": {"r²SCAN+rVV10": 1.77, "HSE06-D3(BJ)": 3.11}, "band_edges_from_the_vacuum_eV": {"r²SCAN+rVV10": {"highest_filled": -5.85, "lowest_empty": -4.08}, "HSE06-D3(BJ)": {"highest_filled": -6.8, "lowest_empty": -3.69}}, "dipole_e_Å": -0.05}, {"state": "the arriving gas", "is": "a molecule of HfCl₄", "lengths_Å": {"Hf177–Cl179": 2.3}, "bonded_neighbours_Å": {"Hf177": "Cl181 2.30, Cl180 2.30, Cl179 2.30, Cl178 2.30", "Cl179": "Hf177 2.30"}, "bader_charges_e": {"Hf177": 2.32, "Cl179": -0.58}, "homo_lumo_gap_eV": {"r²SCAN+rVV10": 5.87, "HSE06-D3(BJ)": 6.8}}, {"state": "the adsorbed complex", "is": "a minimum off the path, the lowest that was found with the gas whole, which may lie at another site", "energy_eV": -2.4, "lengths_Å": {"Hf177–Cl179": 2.39, "Hf177–O161": 2.08, "Hf177–O145": 2.13}, "stiff_vibrations_per_cm": [3009, 3784], "bonded_neighbours_Å": {"O145": "Zn125 2.02, Zn141 2.03, Zn135 2.04, Hf177 2.13", "O161": "H157 0.97, Zn139 1.99, Hf177 2.08", "Hf177": "O161 2.08, O145 2.13, Cl179 2.39, Cl181 2.39, Cl178 2.40, Cl180 2.68", "Cl179": "Hf177 2.39"}, "bader_charges_e": {"O145": -1.29, "O161": -1.29, "Hf177": 2.49, "Cl179": -0.65, "sum over the atoms from the gas": -0.13}, "gap_eV": {"r²SCAN+rVV10": 1.8, "HSE06-D3(BJ)": 3.13}, "dipole_e_Å": -0.89, "other_bonds_since_the_reactants": "O145–Hf177, Zn150–Cl180, O161–Hf177 and O165–H170 formed, and Zn150–O165 and O161–H170 parted"}, {"state": "the surface after the step", "is": "a minimum", "lengths_Å": {"Hf177–O168": 1.91, "Hf177–O143": 3.89}, "stiff_vibrations_per_cm": [3295], "bonded_neighbours_Å": {"O143": "H156 0.99, Zn136 2.00, Zn152 2.01, Zn128 2.03", "O168": "Hf177 1.91, Zn151 1.93", "Hf177": "O168 1.91, O162 2.08, Cl180 2.35, Cl178 2.43, Cl181 2.51"}, "bader_charges_e": {"O143": -1.31, "O168": -1.24, "Hf177": 2.46}, "gap_eV": {"r²SCAN+rVV10": 1.79, "HSE06-D3(BJ)": 3.13}, "band_edges_from_the_vacuum_eV": {"r²SCAN+rVV10": {"highest_filled": -7.1, "lowest_empty": -5.31}, "HSE06-D3(BJ)": {"highest_filled": -8.06, "lowest_empty": -4.94}}, "dipole_e_Å": -0.97, "other_bonds_since_the_reactants": "O146–H159 and O162–Hf177 formed, and H159–O162 parted"}, {"state": "the leaving gas", "is": "a molecule of HCl", "lengths_Å": {"H176–Cl179": 1.28}, "stiff_vibrations_per_cm": [2973], "bonded_neighbours_Å": {"H176": "Cl179 1.28", "Cl179": "H176 1.28"}, "bader_charges_e": {"H176": 0.29, "Cl179": -0.29}, "homo_lumo_gap_eV": {"r²SCAN+rVV10": 7.8, "HSE06-D3(BJ)": 8.31}}]}, "structures": {"about": "Positions in Å of the reacting groups and the atoms that hold them, with the vacuum along +z. The slab is periodic in its plane, so two bonded atoms may be printed a cell apart. The minima and saddles are r²SCAN+rVV10's.", "the surface before the step": "Zn128 9.76 5.18 16.76; Zn136 6.39 5.18 16.80; O143 8.08 4.51 17.71; Zn151 8.08 7.70 17.78; Zn152 8.08 2.50 17.78; H156 8.13 5.07 18.53; O162 4.59 6.62 19.33; O168 8.39 6.60 19.34; H176 7.81 6.76 20.09", "the surface after the step": "Zn128 9.77 5.18 16.76; Zn136 6.47 5.20 16.73; O143 8.08 4.48 17.65; Zn151 8.08 7.71 17.78; Zn152 8.07 2.48 17.83; H156 8.07 4.98 18.51; O162 4.81 6.74 19.40; O168 8.09 6.59 19.36; Hf177 6.57 6.65 20.51; Cl178 6.46 9.08 20.50; Cl180 7.10 6.48 22.79; Cl181 6.22 4.17 20.34"}, "notes_on_the_results": {"doubts": ["By the adsorbed complex, O161–H170 parted too. The equation doesn't show that, and the energies include it.", "By the surface after the step, H159–O162 parted too. The equation doesn't show that, and the energies include it."]}, "run_times": ["search for the step's paths with the learned potential PET-MAD and D3(BJ) (181 atoms): 14,523 s on 16 vCPUs (AMD EPYC).", "first guesses at the step's saddles with the learned potential PET-MAD and D3(BJ) (181 atoms): 602 s on 16 vCPUs (AMD EPYC).", "searches for saddles and their ends with a learned potential, and not DFT, 3 runs (181 atoms): 31 to 366 s each on one shared H100.", "turning groups about their bonds, with no energies: 4 s on 4 vCPUs (AMD EPYC).", "relaxations with a learned potential, and not DFT, 2 runs (179 to 181 atoms): 54 to 74 s each on one shared H100.", "checks of the proposed structures with the learned potential PET-MAD and D3(BJ), 2 runs (181 atoms): 31 to 542 s each on 8 vCPUs (AMD EPYC, Intel Xeon).", "r²SCAN+rVV10 relaxation in VASP, with the learned potential PET-MAD choosing the steps, 10 runs (176 to 181 atoms): 1,057 to 3,722 s each on 32 vCPUs (AMD EPYC, Intel Xeon).", "r²SCAN+rVV10 single point in VASP, after a rough start in RPBE, 11 runs (176 to 181 atoms): 739 to 1,882 s each on 32 vCPUs (AMD EPYC, Intel Xeon).", "r²SCAN+rVV10 relaxation of a molecule in VASP, with the learned potential PET-MAD choosing the steps, 2 runs (2 to 5 atoms): 68 to 147 s each on 8 vCPUs (AMD EPYC, Intel Xeon).", "r²SCAN+rVV10 single point of a molecule in VASP, after a rough start in RPBE, 2 runs (2 to 5 atoms): 165 to 171 s each on 8 vCPUs (AMD EPYC).", "r²SCAN+rVV10 search for saddles and their ends in VASP, with the learned potential PET-MAD choosing the steps (181 atoms): 86,703 s on 32 vCPUs (AMD EPYC).", "search for the lowest product with the learned potential PET-MAD and D3(BJ) (181 atoms): 912 s on 16 vCPUs (AMD EPYC).", "relaxations with the learned potential PET-MAD and D3(BJ) (179 atoms): 248 s on 16 vCPUs (AMD EPYC).", "r²SCAN+rVV10 relaxation in VASP, by a preconditioned L-BFGS (179 atoms): 3,688 s on 32 vCPUs (AMD EPYC).", "rev-vdW-DF2 single point in VASP, after a rough start in RPBE, 4 runs (176 to 181 atoms): 930 to 1,199 s each on 16 vCPUs (AMD EPYC, Intel Xeon).", "RPBE single point in VASP, after a rough start in RPBE, 4 runs (176 to 181 atoms): 824 to 1,391 s each on 16 vCPUs (AMD EPYC, Intel Xeon).", "HSE06-D3(BJ) single point in VASP, after a rough start in RPBE, 4 runs (176 to 181 atoms): 2,175 to 3,397 s each on 32 vCPUs (AMD EPYC, Intel Xeon).", "rev-vdW-DF2 single point of a molecule in VASP, after a rough start in RPBE, 2 runs (2 to 5 atoms): 37 to 198 s each on 8 vCPUs (AMD EPYC).", "RPBE single point of a molecule in VASP, after a rough start in RPBE, 2 runs (2 to 5 atoms): 21 to 29 s each on 8 vCPUs (AMD EPYC, Intel Xeon).", "HSE06-D3(BJ) single point of a molecule in VASP, after a rough start in RPBE, 2 runs (2 to 5 atoms): 29 to 45 s each on 8 vCPUs (AMD EPYC, Intel Xeon).", "r²SCAN+rVV10 force constants by finite differences in VASP, 3 runs (176 to 181 atoms): 13,992 to 40,159 s each on 32 vCPUs (AMD EPYC, Intel Xeon).", "r²SCAN+rVV10 force constants by finite differences in VASP, 2 runs (2 to 5 atoms): 241 to 1,186 s each on 8 vCPUs (AMD EPYC, Intel Xeon)."]}